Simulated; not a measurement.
{"formula": "Sc3HfC2Se2", "space_group": "P3m1", "property": "electric field gradients and quadrupole couplings", "method": {"name": "r²SCAN", "program": "dft", "known_error": "In our tests on 74 crystals, 83 quadrupole couplings of various elements lay typically 10% from the measured ones, and within 25% four times in five, though small ones can be far off."}, "notes": ["The gradients are for atoms at rest. Vzz is the tensor's principal value of largest size. A coupling is the size of eQVzz/h, for the isotope's tabulated quadrupole moment Q (Stone, IAEA, INDC(NDS)-0833, 2021). A site's number counts its element's sites in the structure's order.", "Spin–orbit coupling is left out, which can move the gradients at and beside Hf. In our tests it moved some heavy elements' by next to nothing, and Bi's in Bi₂Se₃ by over half."], "values": {"sites": {"Sc1": {"Vzz_1e21_V_per_m2": -0.29, "asymmetry": 0.0, "Vzz_axis": "along c", "isotope": "45Sc", "quadrupole_coupling_size_MHz": 1.55, "highest_NQR_line_MHz": 0.332}, "Sc2": {"Vzz_1e21_V_per_m2": 0.2, "asymmetry": 0.0, "Vzz_axis": "along c", "isotope": "45Sc", "quadrupole_coupling_size_MHz": 1.04, "highest_NQR_line_MHz": 0.224}, "Sc3": {"Vzz_1e21_V_per_m2": 1.27, "asymmetry": 0.0, "Vzz_axis": "along c", "isotope": "45Sc", "quadrupole_coupling_size_MHz": 6.74, "highest_NQR_line_MHz": 1.44}, "Hf": {"Vzz_1e21_V_per_m2": 4.66, "asymmetry": 0.0, "isotope": "177Hf", "quadrupole_coupling_size_MHz": 380, "highest_NQR_line_MHz": 81.4}, "C1": {"Vzz_1e21_V_per_m2": 0.43, "asymmetry": 0.0}, "C2": {"Vzz_1e21_V_per_m2": 0.32, "asymmetry": 0.0}, "Se1": {"Vzz_1e21_V_per_m2": 5.85, "asymmetry": 0.0}, "Se2": {"Vzz_1e21_V_per_m2": 6.55, "asymmetry": 0.0}}}, "structure": {"cell": {"a": 3.486, "c": 12.332}, "sites": [["Sc", "1a", 0, 0, 0], ["Sc", "1a", 0, 0, 0.3004], ["Sc", "1b", "1/3", "2/3", 0.4947], ["Hf", "1b", "1/3", "2/3", 0.8039], ["C", "1c", "2/3", "1/3", 0.4002], ["C", "1c", "2/3", "1/3", 0.8945], ["Se", "1a", 0, 0, 0.6522], ["Se", "1b", "1/3", "2/3", 0.1487]], "relaxed_in": "r²SCAN", "starting_structure": "a calculated one from the Open Quantum Materials Database"}, "ground_state": {"method": "r²SCAN", "program": "dft", "energy_above_hull_meV_per_atom": 58, "magnetic_order": "none"}, "notes_on_the_results": {"notes": ["At Hf, C1, C2, Se1 and Se2, a coarser mesh of k-points may change the gradient by up to a quarter, or by 0.04 × 10²¹ V/m² where it is small."]}, "run_times": {"this_property": ["r²SCAN single point with electric field gradients, 2 runs (8 atoms): 21 s (1,800 k-points) and 33 s (3,703 k-points) on 16 vCPUs (AMD EPYC)."]}}